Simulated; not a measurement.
{"material": "amorphous Si₈₉B₁₁ at 2.244 g/cm³", "nominal_atomic_percent": {"B": 11.0, "Si": 89.0}, "how_its_cells_were_made": "Learned potentials (NEPs) cooled 6 melts of about 100 atoms (starting temperature 2500 to 2900 K) at 5.4 to 360 K/ps, at the stated density. Of several coolings of each, the amorphous one of lowest energy was annealed by the learned potential PET-MAD. The amorphous ones were 3 from NEP89 and 3 from the NEP fitted to PBEsol. VASP, in r²SCAN+rVV10 without spin, then relaxed each glass's atoms at 0 K. Springs hindered gas molecules from forming while it was hot. The density is an input. So fast a quench leaves far more dangling bonds than a real film has, and the composition may really crystallise or unmix.", "cell": "Number 5 of 6. One cell's values scatter about the glass's.", "atoms_in_the_cell": {"B": 12, "Si": 91}, "structure": {"method": "A learned potential's quench, last relaxed in r²SCAN+rVV10 by our DFT code.", "cubic_cell_side_angstrom": 12.572, "positions_angstrom": {"B": [[6.18, 5.05, 12.02], [5.8, 7.95, 11.79], [5.29, 6.29, 11.43], [2.38, 5.13, 7.26], [4.08, 4.56, 6.86], [2.25, 2.69, 8.79], [6.26, 6.5, 0.14], [2.71, 3.3, 7.24], [3.69, 8.31, 8.55], [7.35, 5.18, 0.67], [5.4, 8.48, 8.17], [4.04, 9.08, 7.05]], "Si": [[4.46, 9.48, 12.02], [0.09, 8.79, 3.75], [11.34, 3.88, 6.81], [12.17, 5.12, 9.93], [9.36, 8.89, 9.63], [4.59, 5.93, 5.31], [6.13, 11.17, 5.41], [11.0, 6.61, 1.05], [5.43, 3.08, 6.63], [9.74, 6.57, 4.67], [8.28, 1.54, 4.28], [7.57, 3.33, 5.73], [5.64, 11.52, 12.4], [10.23, 2.02, 7.84], [6.71, 6.82, 7.99], [12.57, 11.96, 6.15], [8.22, 8.29, 4.44], [9.82, 5.01, 10.37], [8.34, 9.83, 0.7], [10.98, 12.11, 10.42], [6.24, 1.31, 8.1], [2.5, 9.01, 3.66], [4.19, 12.41, 2.7], [6.32, 2.59, 3.66], [1.96, 12.1, 12.16], [0.79, 6.04, 0.68], [2.75, 3.49, 10.65], [8.67, 10.49, 7.96], [8.14, 1.53, 0.24], [12.32, 9.78, 1.71], [7.44, 9.16, 11.1], [11.16, 9.79, 10.9], [2.42, 11.32, 3.71], [6.91, 11.74, 10.49], [3.32, 8.79, 1.39], [9.34, 9.99, 5.7], [0.5, 7.2, 9.33], [0.84, 1.47, 2.14], [6.54, 10.01, 8.84], [4.05, 2.6, 12.45], [11.61, 6.73, 3.33], [9.04, 2.87, 9.64], [3.96, 5.45, 10.23], [0.78, 4.27, 11.75], [6.12, 11.18, 3.06], [6.64, 4.61, 2.48], [0.8, 4.02, 8.12], [5.81, 8.95, 6.13], [2.74, 11.78, 9.88], [10.4, 6.16, 6.92], [4.94, 12.12, 8.96], [6.69, 3.09, 9.53], [1.24, 8.3, 0.44], [8.46, 0.36, 7.6], [6.95, 9.02, 2.49], [2.5, 1.97, 5.62], [1.3, 1.01, 9.23], [12.26, 7.62, 7.1], [4.54, 5.63, 2.96], [2.24, 5.07, 2.37], [4.22, 11.1, 6.87], [4.07, 1.93, 3.78], [0.82, 8.94, 10.81], [7.49, 12.01, 1.3], [1.08, 11.71, 1.74], [11.77, 3.36, 4.59], [0.63, 5.21, 4.09], [1.43, 6.39, 5.99], [9.34, 5.07, 0.18], [2.85, 2.84, 1.96], [0.17, 0.85, 11.35], [0.42, 1.4, 4.54], [11.84, 0.31, 8.27], [2.67, 6.58, 8.72], [11.76, 9.69, 5.76], [12.2, 2.5, 0.35], [5.29, 7.53, 1.69], [3.26, 7.87, 5.57], [9.95, 2.93, 0.97], [3.0, 9.5, 10.03], [10.54, 8.99, 0.48], [9.78, 3.11, 3.33], [6.74, 6.86, 5.63], [8.85, 0.66, 10.72], [8.31, 4.85, 4.09], [8.29, 12.1, 5.46], [8.98, 6.67, 8.78], [2.34, 12.22, 5.95], [6.36, 3.04, 11.93], [3.94, 0.38, 0.41], [5.48, 4.89, 8.53]]}}, "density": {"method": "It's an input.", "g_per_cm3": 2.24}, "pressure": {"method": "The static pressure at that density, in r²SCAN+rVV10 by our DFT code.", "known_error": "It was within 1.5 GPa of VASP's in 19 films. It depends on the quench, and isn't a prediction of a deposited film's stress.", "gpa": -2.0}, "thermal_conductivity": {"method": "Calculated by the harmonic theory of Allen and Feldman, in r²SCAN+rVV10 without spin, by our plane-wave PAW DFT code. That relaxed the cell's atoms again at its volume, to 0.003 eV/Å, and found its force constants by perturbation theory, at 500 eV and the k-point (¼, ¼, ¼). They were interpolated to 4×4×4 wavevectors. The long-ranged forces of the Born charges are left out in this cell, where the filled and empty levels at that k-point, which may be a defect's, lie within 0.5 eV, and the levels there are smeared by 0.05 eV. A mode's diffusivity sums its couplings to the others by the heat flux, and we gave that sum's delta function a Gaussian's standard deviation of 1.1 meV, which is four spacings of the lower half of the modes. The modes have Bose–Einstein statistics, and the structure is frozen at every temperature. Anharmonicity, the long free paths of sound waves, any electrons' heat and a film's interfaces are left out.", "known_error": "It failed its check, and can read far too low. For 17 films of silicon nitride, silicon and carbon at room temperature, it gave a median 0.7 of the measured value, and 0.4 to 1.0 for eight in ten. It told them apart no better than one constant does. Hydrogenated silicon came out at a third of the measured value, and a bulk diamond-like carbon at under a tenth. Three carbon films read 0.8 to 1.5 at room temperature, and 0.4 to 0.9 at 100 K.", "cautions": ["Some of these results are doubtful; see the notes after them."], "at_300_k_w_per_m_k": 0.774, "along_x_y_and_z_at_300_k_w_per_m_k": [0.806, 0.787, 0.728], "by_temperature_w_per_m_k": {"100 K": 0.463, "150 K": 0.612, "200 K": 0.695, "250 K": 0.744, "300 K": 0.774, "400 K": 0.807, "500 K": 0.823, "600 K": 0.833}, "notes_on_the_results": {"cautions": ["In this cell, halving or doubling the Gaussian changes the value at 300 K by 11%.", "In this cell, halving or doubling the Gaussian changes the value at 100 K by 17%."]}}, "run_times": ["r²SCAN+rVV10 relaxation, perturbation theory and Allen–Feldman sums in our DFT code (103 atoms): 1,831 s on 16 vCPUs (AMD EPYC)."]}